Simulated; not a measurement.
{"formula": "Hg3SnTe2F6", "space_group": "P-3m1", "property": "Bader charges", "method": {"name": "r²SCAN+rVV10, with Bader's analysis of the density", "program": "our DFT code", "known_error": "In our tests on over 100 crystals, our DFT code's and VASP's mean charges of an element differed by 0.01 e in the median, and by about 0.3 e at most, in perchlorates, where our DFT code's match a calculation with all the electrons."}, "notes": ["A Bader charge is not an oxidation state: in a salt it's usually smaller, and in an alloy it also counts how the atoms share the space.", "Our own script averages the atoms' charges, and gives any maximum of the density on a bond between two like atoms of a non-metal or metalloid to those atoms.", "The values leave out spin–orbit coupling.", "The remaining notes are on the crystal's structure and ground state.", "The gap of a halide in r²SCAN+rVV10 is typically 25 to 35% too narrow, by our tests.", "With spin–orbit coupling a gap in r²SCAN+rVV10 is usually too narrow, so it needn't be nearer the real one than the gap without."], "caution": "The crystal's structure or ground state is in some doubt; see the notes after the results.", "structure": {"cell": {"a": 7.897, "c": 4.661}, "sites": [["Hg", "3e", 0.5, 0, 0], ["Sn", "1b", 0, 0, 0.5], ["Te", "2d", "1/3", "2/3", 0.2942], ["F", "6i", 0.1201, 0.8799, 0.2648]], "relaxed_in": "r²SCAN+rVV10", "starting_structure": "a calculated one, made by putting other elements into a structure from the Materials Project or the Crystallography Open Database and relaxing it with the learned potential PET-OMat"}, "values": {"mean_charges_e": {"Hg": 0.41, "Sn": 2.83, "Te": 0.3, "F": -0.77}, "mean_basin_volumes_Å3": {"Hg": 28.4, "Sn": 9.3, "Te": 32.2, "F": 15.5}}, "ground_state": {"method": "r²SCAN+rVV10", "program": "our DFT code", "energy_above_hull_meV_per_atom": 52, "magnetic_order": "none"}, "notes_on_the_results": {"notes": ["The remaining notes are on the crystal's structure and ground state.", "The crystal's relaxation moved far from the starting structure.", "The crystal lies 52 meV per atom above another structure of this formula, one from Alexandria in space group C2/m."]}, "run_times": {"this_property": ["Our DFT code, r²SCAN+rVV10 single point with Bader charges (12 atoms, 200 k-points): 33 s on 4 vCPUs (Intel Xeon)."]}}